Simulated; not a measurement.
{"formula": "Y3Pt4Ga7", "space_group": "C2/m", "property": "orbital make-up of the electronic states", "method": {"name": "r²SCAN, with Löwdin's projections of the states", "program": "our DFT code", "known_error": "In our tests on 61 crystals, our DFT code and VASP agreed within 0.05 eV on a centre and 1 point on a share nine times in ten, but another choice of orbitals often changes a share by 10 to 60% of itself, and typically moves a centre by 0.1 eV, or by 0.3 for an early metal's d and 0.7 for a metal's p."}, "notes": ["Our DFT code projects the states on free atoms' orbitals, made orthogonal by Löwdin's method, and our own script averages over energy, so counts and shares are approximate.", "A shell's centre is the mean energy of the middle 80% of its filled states, over all its element's atoms, and its marks are the means around their 10% and 90% points. Its count includes its share of the bonds, so a formally empty shell has one too.", "Energies are from the Fermi level, and states are counted down to −12 eV, or −17 for Y 4d, Ga 4s and Ga 4p. A shell may have gaps between its marks, so its centre is a mean and needn't be a level. Weight in a distant band can pull a mark far out, and the centre too.", "Densities of states are of both spins, and are converged to about 5%, except beside narrow peaks and in dips. Those at the Fermi level are averaged over about 0.1 eV, so beside a steep edge they take in its tail.", "The rest of the states lies in shells that aren't named, such as most elements' outer s, or in no orbital, as between the atoms. Most metals' empty p shells aren't projected on, so their neighbours' counts and shares take in part of that weight.", "The d shell of Y is wide enough to take in part of the neighbours' states, so its weight in the filled states and at the Fermi level can be too high.", "These states are calculated without spin–orbit coupling, which would split Pt 5d."], "values": {"filled_shells": {"Y 4d": {"electrons_per_atom": 2.0, "centre_eV": -2.81, "lower_mark_eV": -7.2, "upper_mark_eV": -0.3}, "Pt 5d": {"electrons_per_atom": 8.9, "centre_eV": -3.79, "lower_mark_eV": -5.3, "upper_mark_eV": -2.1}, "Ga 4s": {"electrons_per_atom": 1.1, "centre_eV": -6.85, "lower_mark_eV": -9.7, "upper_mark_eV": -1.9}, "Ga 4p": {"electrons_per_atom": 2.2, "centre_eV": -3.55, "lower_mark_eV": -7.9, "upper_mark_eV": -0.5}}, "states_at_the_fermi_level_per_eV_per_atom": 0.43, "mean_states_per_eV_per_atom_in_ranges_from_the_fermi_level": {"−1.5 to 0 eV": 0.46, "−0.3 to 0 eV": 0.48, "0 to 0.3 eV": 0.4, "0 to 1.5 eV": 0.36}, "shares_at_the_fermi_level_percent": {"Ga 4p": 42, "Y 4d": 31, "Pt 5d": 15, "Ga 4s": 5, "the rest": 7}, "states_at_the_fermi_level_per_eV_per_atom_of_its_element": {"Y 4d": 0.62, "Pt 5d": 0.23, "Ga 4s": 0.046, "Ga 4p": 0.36}}, "structure": {"cell": {"a": 15.791, "b": 4.242, "c": 9.361, "beta": 125.67}, "sites": [["Y", "2a", 0, 0, 0], ["Y", "4i", 0.3077, 0, 0.3032], ["Pt", "4i", 0.1231, 0, 0.8497], ["Pt", "4i", 0.3429, 0, 0.7172], ["Ga", "2c", 0, 0, 0.5], ["Ga", "4i", 0.154, 0, 0.427], ["Ga", "4i", 0.3208, 0, 0.9654], ["Ga", "4i", 0.4994, 0, 0.2874]], "relaxed_in": "r²SCAN", "starting_structure": "a calculated one from the Alexandria database"}, "ground_state": {"method": "r²SCAN", "program": "our DFT code", "energy_above_hull_meV_per_atom": 22, "magnetic_order": "none"}, "notes_on_the_results": {"notes": ["Within 1.5 eV of the Fermi level the density of states, per eV and atom and averaged over about 0.1 eV, is highest (0.50) at −0.15 eV. Within 1.5 eV of the Fermi level it is lowest (0.28) at +0.70 eV."]}, "run_times": {"this_property": ["Our DFT code, r²SCAN single point with density of states (14 atoms, 9×9×9 k-mesh, 17×17×17 k-mesh for the density of states): 3.7 min on 16 vCPUs (AMD EPYC)."]}}